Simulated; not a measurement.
{"formula": "AlP3O9", "space_group": "P2_1/c", "property": "elastic stiffness", "method": {"name": "r²SCAN, from the stresses under strains of about 1% with the atoms relaxed, at 0 K", "program": "dft", "known_error": "In our tests of r²SCAN on semiconductors and insulators without moments, the bulk modulus was typically 6% from the measured one (167 crystals), and the shear modulus 4%, mostly too high (57)."}, "notes": ["The constants are the independent ones, in Voigt's notation, with x along a and y in the plane of a and b.", "The first three moduli are a polycrystal's, as Hill's means of Reuss's and Voigt's bounds, and they give the sound speeds and the Debye temperature. The hydrostatic bulk modulus is a single crystal's, in the limit of zero pressure. The minimum conductivity is Cahill's estimate of what vibrations alone would carry in the same solid fully disordered, at high temperature, and isn't the crystal's.", "An elastically stable crystal can still have unstable vibrations.", "The remaining notes are on the crystal's structure and ground state.", "The gap in r²SCAN is typically 20 to 30% too narrow, by our tests."], "structure": {"cell": {"a": 6.108, "b": 15.115, "c": 8.218, "beta": 105.13}, "sites": [["Al", "4e", 0.1149, 0.1381, 0.3768], ["P", "4e", 0.1451, 0.0443, 0.718], ["P", "4e", 0.2013, 0.1627, 0.017], ["P", "4e", 0.4154, 0.6128, 0.2096], ["O", "4e", 0.0548, 0.0151, 0.3395], ["O", "4e", 0.0655, 0.1542, 0.142], ["O", "4e", 0.1497, 0.0764, 0.9024], ["O", "4e", 0.1652, 0.1216, 0.6111], ["O", "4e", 0.1746, 0.2416, 0.9076], ["O", "4e", 0.1945, 0.6581, 0.1447], ["O", "4e", 0.3743, 0.5121, 0.2536], ["O", "4e", 0.4226, 0.1148, 0.3972], ["O", "4e", 0.4656, 0.1523, 0.1084]], "relaxed_in": "r²SCAN", "starting_structure": "a measured one from the Crystallography Open Database"}, "values": {"bulk_modulus_GPa": 62.5, "shear_modulus_GPa": 48.1, "young_modulus_GPa": 115, "poisson_ratio": 0.19, "elastically_stable": true, "elastic_constants_GPa": {"C11": 155, "C12": 28.7, "C13": 36.2, "C22": 106, "C23": 25.4, "C33": 132, "C44": 63.1, "C55": 45.4, "C66": 36.8, "C15": -0.7, "C25": -2.0, "C35": -9.9, "C46": -1.7}, "density_g_per_cm3": 2.39, "hydrostatic_bulk_modulus_GPa": 61.3, "bulk_modulus_bounds_GPa": [61.3, 63.7], "shear_modulus_bounds_GPa": [47.1, 49.2], "universal_anisotropy_index": 0.27, "bulk_over_shear_modulus": 1.3, "young_moduli_along_x_y_z_GPa": [140, 97.7, 118], "linear_compressibilities_along_x_y_z_per_TPa": [3.9, 7.16, 5.24], "longitudinal_sound_speed_km_per_s": 7.28, "transverse_sound_speed_km_per_s": 4.49, "mean_sound_speed_km_per_s": 4.95, "debye_temperature_K": 610, "minimum_lattice_thermal_conductivity_W_per_m_K": 1.5}, "measured": ["Measured on Al(PO3)3 (tetragonal): density 2.779 g/cm³ (298 K).", "Measured on Al(PO3)3 (tetragonal): density 2.78 g/cm³.", "Measured on Al(PO3)3 (phase not stated): density 2.779 g/cm³."], "ground_state": {"method": "r²SCAN", "program": "dft", "energy_above_hull_meV_per_atom": 0, "magnetic_order": "none"}, "run_times": {"this_property": ["r²SCAN relaxation in a fixed cell for the elastic constants, 9 runs (52 atoms, 24 k-points): from 29 s (3 steps) to 54 s (5 steps) on 16 vCPUs (AMD EPYC), summing to 6.3 min."]}}